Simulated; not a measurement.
{"film": "Ru", "face": "Ru(0001)", "precursor": "Ru(MeCp)2", "co_reactants": ["HCOOH"], "abbreviations": {"MeCpH": "1-methylcyclopentadiene, C6H8", "MeCp": "methylcyclopentadienyl, C6H7"}, "about": "A calculated cycle of thermal atomic layer deposition (ALD), in growth on one face of the film itself, so it says nothing of nucleation on another material. Its values are calculated, and use a measurement only where they say so. The precursor and the process may never have been tried, and volatility wasn't calculated. * marks an adsorbed species, (g) a gas and (s) a solid. Formulas show which atoms are joined, and no multiple bonds.", "caveat": "In rev-vdW-DF2's tests of this slab with Cl, CO and an adatom, a finer k-mesh than the energies' moved an energy of adsorption by up to 0.01 eV (0.5%), a wider cell (where the site was the same) by 0.01 eV (0.6%), and more held layers by 0.07 eV (3.3%), where the percentages are of those energies' mean size.", "series": ["Thermal ALD on Ru(0001) with HCOOH, in which the metal's precursor changes", "Thermal ALD on Ru(0001) from Ru(MeCp)2, in which the co-reactant changes", "Thermal ALD from Ru(MeCp)2 and HCOOH, in which the film or its face changes"], "conditions": "Ru(MeCp)2 at 10 Pa for 2 s, then HCOOH at 100 Pa for 10 s, each followed by 5 s in vacuum.", "method": {"slab": "The slab was cut from the crystal at rev-vdW-DF2's lattice (a = 2.711, c = 4.276 Å), and is 6.4 Å thick, with its lowest 50% of atoms held.", "dft": "Plane-wave PAW DFT in our DFT code. Each adsorbed fragment and each step was calculated alone on a slab about 11 to 14 Å wide. Learned potentials proposed poses and paths, and rev-vdW-DF2 gave the structures and the adsorbates' harmonic vibrations. r²SCAN+rVV10, optB88-vdW and RPBE are single points on those. optB88-vdW is close kin to rev-vdW-DF2, so their agreement shows little. RPBE has no dispersion, and can leave a molecule unbound on those structures, which acts as a false barrier to its landing, so its kinetics means little for bulky precursors.", "network": "The steps were listed by rule: the loss of each ligand, the scissions of small fragments, chosen transfers of H and of ligands, and the ways to volatile products. A step outside that list may be faster. A metal complex or silane that any of our cycles doses is taken only in the pose in which it lands, even where a step makes it on the face. Some have a form that is lower by 0.2 to about 2 eV, so such a step can be far too slow. A larger ligand breaks down only by the one or two routes that a rough search with the learned potential PET-MAD found easiest, and takes H in one order. That choice matters: for one Ru precursor, adding other cycles' carbon fragments cut the growth 7 to 600 times, and the precursor's own deposition thousands of times.", "rates": "Harmonic transition-state theory, on the adsorbates' own modes less a saddle's lowest, with those under 50 cm⁻¹ raised to that, and ideal gases with their full entropy. There's no tunnelling, and equivalent paths count once. Diffusion and a molecule's landing in its adsorbed state are assumed to have no barrier. An atom joins or leaves a solid, with no barrier, as a bare adatom. On a flat face a lone one usually lies well above the solid, so the last ligand may leave more easily at a real step or island. A metal atom can also do so with one of the face's O, as at a kink, and in a further run with one halogen. Either can give etching, which may or may not be real. Where DFT's layers of a compound film's own elements, or of Al or Zn, gather into islands, atoms also pass straight between those and the solids, which can speed etching as well as growth, though a step's values are a lone adatom's. Other atoms first have to leave theirs.", "simulation": "Our own mean-field rate equations, with 15 sites a nm² and nothing fitted to measurements, ran from the clean face for up to 100 cycles. Residues can go on building up for thousands, so even a growth that isn't marked as still changing may later fall, or stop. By-products never return, one with a metal, Si or B but no C or H leaves no faster than its vapour pressure in that functional allows (where it isn't also a reactant, and the calculated solids and 100 Pa of O2 can make it up; RPBE's is often many powers of ten above the others', and can give false etching), and the face keeps its structure. In a cycle, residues stay on top and block the face, and a solid that their chemical potentials favour is only noted. The precursor was also run by itself, on the steps that all its cycles on this face share, and once more with its metal's carbides, nitrides, oxides and phosphides free to grow and one atomic layer of the film within reach. Any carbon of its own can also become graphite, with no barrier, in a third such run, and in no other. In those three its own O, and its N except on a nitride, are crowded as its other fragments are. No other solid has a surface of its own, so the model can miss the growth of an oxide that ends a real window. The cycles ended sooner only where they repeated exactly, or were very slow to integrate. Any others are marked as still changing if their deposit varied by over 5% plus 0.005 atoms a nm² in the last 30, unless they swing. A swing's mean can depend on the time steps. Bare foreign adatoms that are under 1e-20 a site name no solid, unless the face also holds islands of them, or bare carbon chains.", "crowding": "A fragment's binding weakens as in DFT's layers of it, or of one with the same two or more atoms other than H, and steeply beyond the densest, which a small cell can make too sharp for a large ligand. Any other, and NH3, is raised by the layer's spreading pressure times its van der Waals footprint, and if it's volatile by at most its binding. Any attraction in DFT's layers is left out, unless single atoms gather into islands. A gas with a calculated vapour pressure counts as volatile above 1e-4 Pa, a sharp switch that can itself start or stop the growth. Only this cycle's own layers lend their curves, so another cycle on this face may crowd the same fragment differently. A molecule that may lie on top of the layer takes almost no room, so one that evaporates slowly can pile up past a layer. A metal complex's saddle is raised as its reactants are, and any other by the mean of its two sides. There are no hydrogen bonds between unlike species, so NH3 and H2O are hindered too much. In 5678 of our rev-vdW-DF2 calculations of a fragment or a saddle in a layer of another, made after this rule was chosen, the mean rise was 0.52 eV, and 0.80 eV by this rule, whose mean error was 0.50 eV (77% of the rises' mean size). 40% of those layers were of O, CO, Cl or F, and 75% on pure metals. A full layer can jam, since a step's products need their whole size in it, which can give a false lack of growth. Growth can be very sensitive to those sizes: making one residue 7% smaller cut one cycle's a hundredfold, and giving fragments that differ only in H their own sizes, in place of one, moved some onsets by over 200 K, in several functionals alike. The model also assumes that H crowds only H, that bare metal atoms crowd only each other, that a co-reactant's own O, N, halogen, Si, B, Al or Zn species crowd only each other (but for O beside a halide or oxide precursor), and that all the rest crowd each other. In DFT's layers those groups do crowd each other. The assumption stands in for a real layer's defects and for reactions on top of it, so the groups' amounts can add up to more than a real face holds. One further run has a single group. Where a layer was calculated in two cells, and its lone fragment binds more strongly in the wider one than in the narrower, that gain is left out, as is any smaller repulsion."}, "checks_against_measurements": ["This model missed our pass mark against published processes (70% of each outcome right, and temperatures within 50 K, better than guessing their median and 75% in order). So did an earlier version, whose cases guided its changes. It ran at its own doses, on flat faces, and is fitted to no case, but wasn't built blind to any. Growth counted, self-limited or not, at any temperature that the paper tried, unless one foreign solid stayed favoured. The figures are rev-vdW-DF2's. Its new cases are too few for a pass. Of 6 processes that grew the metal, it grew it in 3, but all of those are just old cases with one more dose. In 6 that grew an oxide or a nitride, it grew no metal, but nothing else either. For 7 precursors, its temperatures of decomposition were a mean 219 K from the published ones (42% of the absolute temperature; +162 K with its sign), or 120 K (23%; +40 K) if their carbon can become graphite, against 85 K for guessing their median. Many of the published ones are only upper bounds, and one is disputed. On the old cases, which are no test of the changes, it grew the metal in 19 of the 24 that did (RPBE in 4, and rev-vdW-DF2 in 2 if every adsorbate crowds every other), and wrongly in 3 of the 11 that didn't. It was off by 78 K (16%; +58 K) in 18 lowest reported temperatures of growth, against 47 K for guessing, and by 267 K (50%; +255 K) in 8 of decomposition, or 126 K (24%; +37 K) with graphite, against 86 K. Temperatures outside 50 to 650 °C count as those ends, and without graphite 9 of the 15 precursors didn't decompose below 650 °C. Most of the processes that grew the metal burn the ligands of Ru, Rh or Ir, and none confirms the model's growth from a chloride, or of a silicide or an aluminide.", "Against the tabulated enthalpies of 26 whole reactions of 12 precursors (halides, carbonyls and RuO₄), for each molecule of precursor, the mean absolute error was 1.57 eV (47% of the mean size) in rev-vdW-DF2, 1.59 (47%) in r²SCAN+rVV10, 1.94 (57%) in optB88-vdW and 1.76 (52%) in RPBE. Every one was too far uphill in every method, so the methods' spread doesn't show this error. VASP repeated three of them in all but RPBE, and was a further 0.05 to 0.36 eV uphill (2% to 13% of the error). In rev-vdW-DF2, 93 differences between them of over 0.3 eV (5.1 on average) were 15% off, and 95% had the right sign. So rev-vdW-DF2 missed our pass mark (0.5 eV and 15%). For 3 that burn two precursors' ligands, the mean absolute error was 5.53 eV (8.9% of the mean size) in rev-vdW-DF2, 4.46 (7.1%) in r²SCAN+rVV10, 5.67 (9.1%) in optB88-vdW and 4.88 (7.8%) in RPBE. So rev-vdW-DF2 missed our pass mark (the same).", "Against 15 barriers of small molecules on Ru, Rh, Ir and NiAl, derived from measurements (three are those of functionals that match molecular beams, one of them RPBE), the mean absolute error was 0.41 eV (46% of the mean size) in rev-vdW-DF2, 0.50 (55%) in r²SCAN+rVV10, 0.35 (39%) in optB88-vdW and 0.16 (18%) in RPBE. On average rev-vdW-DF2 put the 7 from the gas 0.56 eV (77%) too low, the 5 splittings on the surface 0.29 eV (31%) too low and the 3 recombinations 0.28 eV (22%) too high. In rev-vdW-DF2, 29 differences between them of over 0.2 eV (0.87 on average) were 58% off, and 86% had the right sign. So rev-vdW-DF2 missed our pass mark (0.2 eV and 25%, with differences under 50% off and 85% right in sign). RPBE met it. Trends between faces are barely tested. No measured case had a halogen, a precursor or a large ligand, or was on Mo or a silicide.", "Against 9 binding energies of H, O and small molecules on Ru, Rh and Ir, derived from measurements, the mean absolute error was 0.33 eV (29% of the mean size) in rev-vdW-DF2, 0.49 (43%) in r²SCAN+rVV10, 0.33 (29%) in optB88-vdW and 0.29 (25%) in RPBE. In rev-vdW-DF2, all of them were too strong. RPBE's error is mostly that of NH₃ and two alkanes, which it binds too weakly or not at all. In rev-vdW-DF2, 7 differences between them of over 0.2 eV (0.61 on average) were 25% off, and 100% had the right sign. So rev-vdW-DF2 missed our pass mark (0.2 eV and 25%, with differences under 50% off and 85% right in sign). Trends between faces are barely tested. No measured case had a halogen, a precursor or a large ligand, or was on Mo or a compound."], "this_network": {"fragments": 68, "steps": {"with a saddle": 95, "with no saddle on their lowest proposed path": 2, "with an estimated top": 2}, "layers": 12}, "how_steps_are_given": "Each functional's list is the reaction energy and the barrier (electronic, in eV), and log10 of the rate constant per second at 200, 300 and 400 °C. All are for the bare face, and count from reactants that lie apart, so crowding changes them. A rate is the constant times each reactant's coverage, and a landing's is for one site at its dose's pressure. The bonds and the prefactor are rev-vdW-DF2's, and the prefactor goes with the electronic barrier at 300 °C. The lists of fastest steps rank only scissions, chosen transfers and desorption, and not additions or most other reverse steps, which may be faster.", "cycle": {"simulation": "rev-vdW-DF2's at 400 °C", "outcome": "self-limited growth, with solid C favoured", "its last cycle's balance for each Ru atom, to two figures, without traces but with side reactions, which an endless supply of gas can make huge": "Ru(MeCp)2(g) + 4e+06 HCOOH(g) → Ru(s) + 3.8e+06 CO2(g) + 170000 CO(g) + 3.8e+06 H2(g) + 170000 H2O(g)", "route": "One closed route along that cycle's net flows, for one unit of Ru. Others run beside it, so its net reaction needn't be the balance.", "net": {"reaction": "Ru(MeCp)2(g) + 12 HCOOH(g) → Ru(s) + 24 CO(g) + 19 H2(g)", "electronic energy, and free energy at 200, 300 and 400 °C with each gas at 1 bar, in eV": {"rev-vdW-DF2": [29.55, 4.62, 0.46, -3.72], "r²SCAN+rVV10": [32.21, 7.28, 3.12, -1.07], "optB88-vdW": [27.41, 2.48, -1.68, -5.87], "RPBE": [25.29, 0.36, -3.8, -7.99]}, "agreement": "The functionals disagree on the sign at 300 °C, where they differ by up to 6.92 eV, or 306% of its mean size.", "by_other_methods": {"about": "Enthalpy at 298 K, partly from measurement. The gases and the solid's free atoms are in each method, in Gaussians, with rev-vdW-DF2's vibrations. The atoms condense by their elements' measured enthalpies of sublimation (CRC Handbook, 2000), and a compound forms from its elements in rev-vdW-DF2. It has no spin–orbit coupling, whose lowering of a heavy atom would put deposition further downhill. No rate or simulation uses it. Against the tabulated enthalpies of 12 reductions of gaseous halides and oxides by H₂, the mean absolute error was 0.46 eV (20% of the mean size) in ωB97M-V, 0.55 (23%) in ωB97M(2) and 0.35 (15%) in CCSD(T). So ωB97M-V missed our pass mark (0.5 eV and 15%). On the 26 reactions by which the slabs' methods were checked, the mean absolute error was 0.72 eV (21% of the mean size) in ωB97M-V, 0.85 (25%) in ωB97M(2) and 0.32 (9.4%) in CCSD(T). On the 3 that burn ligands, the mean absolute error was 1.68 eV (2.7% of the mean size) in ωB97M-V, 1.68 (2.7%) in ωB97M(2) and 0.32 (2.1%) in CCSD(T) (on the 1 that gave a value). No scored case had Rh or Ir.", "enthalpy_at_25_°C_eV": {"CCSD(T)": 17.44, "ωB97M-V": 18.95, "ωB97M(2)": 18.77}}}, "doses": [{"dose": "Ru(MeCp)2", "sum": "Ru(MeCp)2(g) → Ru(s) + 2 CCHCHCHC* + 1/2 CCHCHC* + 7/2 H2(g)", "steps": [{"step": "Ru(MeCp)2(g) → Ru(MeCp)2*", "rev-vdW-DF2": [-1.3, 0.0, 3.7, 3.7, 3.6], "r²SCAN+rVV10": [-1.64, 0.0, 3.7, 3.7, 3.6], "optB88-vdW": [-1.27, 0.0, 3.7, 3.7, 3.6], "RPBE": [0.49, 0.49, -5.9, -4.9, -4.1]}, {"step": "Ru(MeCp)2* → Ru(cyclo[C(CH2)CHCHCHCH])(MeCp)* + H*", "rev-vdW-DF2": [-1.96, 0.43, 9.8, 10.5, 10.9], "r²SCAN+rVV10": [-2.13, 0.41, 10.1, 10.7, 11.1], "optB88-vdW": [-1.8, 0.55, 8.6, 9.5, 10.1], "RPBE": [-0.96, 0.7, 7.0, 8.1, 8.9], "bonds_at_the_saddle": "C–H 1.44 Å", "log10_prefactor": 14.3}, {"step": "Ru(cyclo[C(CH2)CHCHCHCH])(MeCp)* → Ru(MeCp)* + cyclo[C(CH2)CHCHCHCH]*", "rev-vdW-DF2": [0.05, 12.6, 12.7, 12.8], "r²SCAN+rVV10": [-0.92, 0.05, 12.6, 12.7, 12.8], "optB88-vdW": [-0.96, 0.0, 13.0, 13.1, 13.1], "RPBE": [-1.08, 0.11, 12.0, 12.2, 12.4], "bonds_at_the_saddle": "Ru–C 2.47 Å", "log10_prefactor": 13.2}, {"step": "Ru(MeCp)* → Ru(cyclo[C(CH2)CHCHCHCH])* + H*", "rev-vdW-DF2": [-0.07, 0.76, 5.6, 6.7, 7.6], "r²SCAN+rVV10": [-0.21, 0.75, 5.7, 6.8, 7.6], "optB88-vdW": [0.14, 0.87, 4.4, 5.8, 6.7], "RPBE": [0.47, 1.12, 1.8, 3.6, 4.9], "bonds_at_the_saddle": "C–H 1.58 Å", "log10_prefactor": 13.4}, {"step": "Ru(cyclo[C(CH2)CHCHCHCH])* → Ru* + cyclo[C(CH2)CHCHCHCH]*", "note": "Its top is the highest of several saddles.", "rev-vdW-DF2": [-0.51, 0.46, 8.4, 9.2, 9.7], "r²SCAN+rVV10": [-0.44, 0.58, 7.1, 8.1, 8.8], "optB88-vdW": [-0.52, 0.46, 8.4, 9.2, 9.7], "RPBE": [-0.16, 0.91, 3.7, 5.3, 6.4], "bonds_at_the_saddle": "Ru–C 2.29 Å", "log10_prefactor": 13.3}, {"step": "cyclo[C(CH2)CHCHCHCH]* → cyclo[C(CH)CHCHCHCH]* + H*", "times": "2", "rev-vdW-DF2": [0.16, 0.71, 6.9, 7.9, 8.7], "r²SCAN+rVV10": [0.09, 0.68, 7.2, 8.3, 9.0], "optB88-vdW": [0.31, 0.84, 5.5, 6.8, 7.7], "RPBE": [0.31, 0.84, 5.5, 6.8, 7.7], "bonds_at_the_saddle": "C–H 1.62 Å", "log10_prefactor": 14.2}, {"step": "cyclo[C(CH)CHCHCHCH]* → cyclo[C(C)CHCHCHCH]* + H*", "times": "2", "rev-vdW-DF2": [-0.27, 0.37, 10.2, 10.8, 11.1], "r²SCAN+rVV10": [-0.32, 0.36, 10.3, 10.8, 11.2], "optB88-vdW": [-0.22, 0.42, 9.7, 10.3, 10.8], "RPBE": [-0.23, 0.4, 9.9, 10.5, 10.9], "bonds_at_the_saddle": "C–H 1.60 Å", "log10_prefactor": 14.0}, {"step": "cyclo[C(C)CHCHCHCH]* → cyclo[C(C)CCHCHCH]* + H*", "times": "2", "rev-vdW-DF2": [0.26, 0.84, 5.8, 7.1, 8.0], "r²SCAN+rVV10": [0.22, 0.84, 5.8, 7.1, 8.1], "optB88-vdW": [0.33, 0.91, 5.1, 6.5, 7.5], "RPBE": [0.34, 0.91, 5.0, 6.5, 7.5], "bonds_at_the_saddle": "C–H 1.65 Å", "log10_prefactor": 14.5}, {"step": "cyclo[C(C)CCHCHCH]* → CCHCHCHCC*", "times": "2", "rev-vdW-DF2": [-0.43, 0.79, 5.7, 7.2, 8.3], "r²SCAN+rVV10": [-0.51, 0.86, 5.1, 6.7, 7.8], "optB88-vdW": [-0.42, 0.69, 6.8, 8.1, 9.0], "RPBE": [-0.47, 0.46, 9.3, 10.2, 10.8], "bonds_at_the_saddle": "C–C 1.97 Å", "log10_prefactor": 14.2}, {"step": "CCHCHCHCC* → CCHCHCHC* + C*", "times": "2", "rev-vdW-DF2": [-0.71, 0.91, 3.8, 5.5, 6.6], "r²SCAN+rVV10": [-0.85, 1.0, 2.9, 4.7, 6.0], "optB88-vdW": [-0.72, 0.81, 4.9, 6.4, 7.4], "RPBE": [-0.7, 0.65, 6.6, 7.8, 8.6], "bonds_at_the_saddle": "C–C 2.04 Å", "log10_prefactor": 13.5}, {"step": "C* + H* → CH*", "times": "1/2", "rev-vdW-DF2": [-0.05, 0.79, 4.9, 6.4, 7.5], "r²SCAN+rVV10": [0.04, 0.86, 4.2, 5.8, 7.0], "optB88-vdW": [-0.11, 0.79, 5.0, 6.4, 7.5], "RPBE": [-0.12, 0.78, 5.1, 6.6, 7.6], "bonds_at_the_saddle": "C–H 1.62 Å", "log10_prefactor": 13.4}, {"step": "CH* + C* → CHC*", "times": "1/2", "rev-vdW-DF2": [0.3, 1.35, -1.4, 1.1, 2.9], "r²SCAN+rVV10": [0.41, 1.48, -2.8, 0.0, 1.9], "optB88-vdW": [0.32, 1.36, -1.5, 1.1, 2.8], "RPBE": [0.26, 1.31, -0.9, 1.5, 3.2], "bonds_at_the_saddle": "C–C 2.12 Å", "log10_prefactor": 13.0}, {"step": "CHC* + C* → CCHC*", "times": "1/2", "rev-vdW-DF2": [0.33, 1.23, 0.0, 2.3, 3.9], "r²SCAN+rVV10": [0.47, 1.34, -1.1, 1.4, 3.1], "optB88-vdW": [0.3, 1.25, -0.1, 2.2, 3.8], "RPBE": [0.27, 1.23, 0.1, 2.3, 3.9], "bonds_at_the_saddle": "C–C 1.90 Å", "log10_prefactor": 13.1}, {"step": "CCHC* + H* → CHCHC*", "times": "1/2", "rev-vdW-DF2": [-0.09, 0.56, 7.3, 8.3, 9.1], "r²SCAN+rVV10": [-0.06, 0.6, 6.9, 8.0, 8.8], "optB88-vdW": [-0.17, 0.56, 7.3, 8.4, 9.1], "RPBE": [-0.14, 0.56, 7.3, 8.4, 9.1], "bonds_at_the_saddle": "C–H 1.67 Å", "log10_prefactor": 13.3}, {"step": "CHCHC* + C* → CCHCHC*", "times": "1/2", "rev-vdW-DF2": [-0.28, 1.02, 2.0, 3.9, 5.3], "r²SCAN+rVV10": [-0.14, 1.16, 0.5, 2.7, 4.2], "optB88-vdW": [-0.3, 1.04, 1.8, 3.8, 5.1], "RPBE": [-0.34, 1.01, 2.1, 4.0, 5.4], "bonds_at_the_saddle": "C–C 2.00 Å", "log10_prefactor": 12.9}, {"step": "2 H* → H2*, with no saddle by assumption", "times": "7/2", "note": "Many starts of H2* fell apart as they relaxed on the learned potential PET-MAD, so the simulation lets it split and rejoin with no saddle, beside any path that has one. DFT didn't test that.", "reaction_energy_eV": {"rev-vdW-DF2": 0.71, "r²SCAN+rVV10": 0.77, "optB88-vdW": 0.67, "RPBE": 0.66}}, {"step": "H2* → H2(g)", "times": "7/2", "rev-vdW-DF2": [0.52, 0.52, 9.1, 9.9, 10.5], "r²SCAN+rVV10": [0.69, 0.69, 7.3, 8.5, 9.3], "optB88-vdW": [0.44, 0.44, 9.9, 10.6, 11.1], "RPBE": [0.28, 0.28, 11.6, 12.0, 12.3], "log10_prefactor": 14.5}, {"step": "Ru* → Ru(s)", "reaction_energy_eV": {"rev-vdW-DF2": -1.34, "r²SCAN+rVV10": -1.37, "optB88-vdW": -1.26, "RPBE": -1.24}}]}, {"dose": "HCOOH", "sum": "2 CCHCHCHC* + 1/2 CCHCHC* + 12 HCOOH(g) → 24 CO(g) + 31/2 H2(g)", "steps": [{"step": "CCHCHCHC* → CHCHCHC* + C*", "times": "2", "rev-vdW-DF2": [0.32, 1.68, -4.2, -1.2, 0.9], "r²SCAN+rVV10": [0.22, 1.73, -4.7, -1.6, 0.6], "optB88-vdW": [0.41, 1.66, -4.0, -1.0, 1.1], "RPBE": [0.42, 1.67, -4.1, -1.1, 1.0], "bonds_at_the_saddle": "C–C 2.26 Å", "log10_prefactor": 13.6}, {"step": "CHCHCHC* → CHCHC* + CH*", "times": "2", "rev-vdW-DF2": [-0.01, 0.83, 4.5, 6.0, 7.0], "r²SCAN+rVV10": [-0.1, 0.87, 4.0, 5.6, 6.7], "optB88-vdW": [-0.03, 0.85, 4.3, 5.8, 6.9], "RPBE": [0.0, 0.84, 4.3, 5.9, 7.0], "bonds_at_the_saddle": "C–C 1.91 Å", "log10_prefactor": 13.3}, {"step": "CCHCHC* → CHCHC* + C*", "times": "1/2", "rev-vdW-DF2": [0.28, 1.3, -0.4, 1.9, 3.6], "r²SCAN+rVV10": [0.14, 1.3, -0.4, 2.0, 3.6], "optB88-vdW": [0.3, 1.33, -0.7, 1.7, 3.4], "RPBE": [0.34, 1.35, -1.0, 1.5, 3.2], "bonds_at_the_saddle": "C–C 2.00 Å", "log10_prefactor": 13.4}, {"step": "HCOOH(g) → HCOOH*", "times": "12", "rev-vdW-DF2": [-0.84, 0.0, 5.1, 5.0, 5.0], "r²SCAN+rVV10": [-1.02, 0.0, 5.1, 5.0, 5.0], "optB88-vdW": [-0.86, 0.0, 5.1, 5.0, 5.0], "RPBE": [-0.19, 0.0, 3.1, 2.9, 2.8]}, {"step": "CHCHC* → CCHC* + H*", "times": "5/2", "rev-vdW-DF2": [0.09, 0.65, 7.6, 8.6, 9.3], "r²SCAN+rVV10": [0.06, 0.66, 7.5, 8.5, 9.2], "optB88-vdW": [0.17, 0.73, 6.7, 7.9, 8.7], "RPBE": [0.14, 0.7, 7.0, 8.1, 8.9], "bonds_at_the_saddle": "C–H 1.67 Å", "log10_prefactor": 14.3}, {"step": "HCOOH* → COOH* + H*", "times": "12", "rev-vdW-DF2": [-0.73, 0.22, 10.9, 11.1, 11.2], "r²SCAN+rVV10": [-0.86, 0.06, 12.6, 12.6, 12.5], "optB88-vdW": [-0.64, 0.34, 9.6, 10.1, 10.4], "RPBE": [-0.55, 0.55, 7.4, 8.3, 8.8], "bonds_at_the_saddle": "C–H 1.35 Å", "log10_prefactor": 13.1}, {"step": "CCHC* → CHC* + C*", "times": "5/2", "rev-vdW-DF2": [-0.33, 0.91, 4.3, 5.9, 7.1], "r²SCAN+rVV10": [-0.47, 0.86, 4.7, 6.3, 7.4], "optB88-vdW": [-0.3, 0.95, 3.9, 5.6, 6.8], "RPBE": [-0.27, 0.96, 3.7, 5.5, 6.7], "bonds_at_the_saddle": "C–C 1.90 Å", "log10_prefactor": 13.9}, {"step": "COOH* → CO* + OH*", "times": "12", "rev-vdW-DF2": [-0.81, 0.45, 9.2, 10.0, 10.6], "r²SCAN+rVV10": [-0.89, 0.49, 8.8, 9.7, 10.3], "optB88-vdW": [-0.85, 0.4, 9.7, 10.4, 10.9], "RPBE": [-0.79, 0.43, 9.4, 10.2, 10.7], "bonds_at_the_saddle": "C–O 1.69 Å", "log10_prefactor": 14.0}, {"step": "CHC* → CH* + C*", "times": "5/2", "rev-vdW-DF2": [-0.3, 1.04, 2.1, 3.9, 5.3], "r²SCAN+rVV10": [-0.41, 1.07, 1.8, 3.7, 5.1], "optB88-vdW": [-0.32, 1.03, 2.2, 4.0, 5.4], "RPBE": [-0.26, 1.05, 2.0, 3.9, 5.2], "bonds_at_the_saddle": "C–C 2.12 Å", "log10_prefactor": 13.1}, {"step": "CH* → C* + H*", "times": "9/2", "rev-vdW-DF2": [0.05, 0.84, 5.2, 6.6, 7.6], "r²SCAN+rVV10": [-0.04, 0.82, 5.4, 6.8, 7.8], "optB88-vdW": [0.11, 0.9, 4.6, 6.1, 7.2], "RPBE": [0.12, 0.9, 4.7, 6.2, 7.2], "bonds_at_the_saddle": "C–H 1.62 Å", "log10_prefactor": 14.1}, {"step": "OH* + C* → COH*", "times": "12", "rev-vdW-DF2": [0.27, 1.41, -2.0, 0.6, 2.5], "r²SCAN+rVV10": [0.45, 1.58, -3.8, -0.8, 1.2], "optB88-vdW": [0.27, 1.4, -1.9, 0.7, 2.5], "RPBE": [0.01, 1.25, -0.2, 2.1, 3.7], "bonds_at_the_saddle": "C–O 2.02 Å", "log10_prefactor": 13.0}, {"step": "COH* → CO* + H*", "times": "12", "rev-vdW-DF2": [-0.74, 1.0, 3.8, 5.4, 6.5], "r²SCAN+rVV10": [-0.82, 1.03, 3.5, 5.1, 6.2], "optB88-vdW": [-0.79, 1.05, 3.3, 4.9, 6.1], "RPBE": [1.12, 2.5, 4.3, 5.5], "bonds_at_the_saddle": "O–H 1.31 Å", "log10_prefactor": 14.2}, {"step": "CO* → CO(g)", "times": "24", "rev-vdW-DF2": [2.03, 2.03, -5.3, -1.7, 0.8], "r²SCAN+rVV10": [2.22, 2.22, -7.3, -3.4, -0.6], "optB88-vdW": [1.99, 1.99, -4.8, -1.3, 1.1], "RPBE": [1.65, 1.65, -1.2, 1.7, 3.7], "log10_prefactor": 16.2}, {"step": "2 H* → H2*", "times": "31/2", "rev-vdW-DF2": [0.71, 0.75, 5.9, 7.5, 8.5], "r²SCAN+rVV10": [0.77, 0.79, 5.4, 7.0, 8.2], "optB88-vdW": [0.67, 0.72, 6.4, 7.9, 8.9], "RPBE": [0.66, 0.7, 6.5, 7.9, 9.0], "bonds_at_the_saddle": "H–H 1.18 Å", "log10_prefactor": 14.1}, {"step": "H2* → H2(g)", "times": "31/2", "values": "as above"}]}]}, "competing_reactions": {"fastest_steps_of_each_reactant_and_ligand": {"Ru(MeCp)2*": [{"step": "Ru(MeCp)2* → Ru(cyclo[C(CH2)CHCHCHCH])(MeCp)* + H*", "values": "as above"}, {"step": "Ru(MeCp)2* → Ru(MeCp)2(g)", "rev-vdW-DF2": [1.3, 1.3, 3.5, 5.9, 7.5], "r²SCAN+rVV10": [1.64, 1.64, -0.1, 2.9, 5.0], "optB88-vdW": [1.27, 1.27, 3.9, 6.2, 7.8], "RPBE": [-0.49, 0.0, 13.0, 13.1, 13.1], "log10_prefactor": 17.3}, {"step": "Ru(MeCp)2* → Ru(MeCp)* + (MeCp)*", "rev-vdW-DF2": [-2.25, 1.23, 0.7, 2.9, 4.4], "r²SCAN+rVV10": [-2.38, 1.26, 0.3, 2.6, 4.1], "optB88-vdW": [-2.24, 1.27, 0.3, 2.5, 4.1], "RPBE": [-1.63, 1.43, -1.4, 1.1, 2.9], "bonds_at_the_saddle": "Ru–C 2.23 Å", "log10_prefactor": 13.7}], "HCOOH*": [{"step": "HCOOH* → HCOO* + H*", "rev-vdW-DF2": [-1.07, 0.31, 11.7, 12.0, 12.2], "r²SCAN+rVV10": [-1.23, 0.32, 11.6, 11.9, 12.1], "optB88-vdW": [-1.06, 0.33, 11.6, 11.9, 12.1], "RPBE": [-0.86, 0.39, 10.9, 11.4, 11.7], "bonds_at_the_saddle": "O–H 1.45 Å", "log10_prefactor": 14.7}, {"step": "HCOOH* → COOH* + H*", "values": "as above"}, {"step": "HCOOH* → HCO* + OH*", "rev-vdW-DF2": [-0.51, 0.26, 9.7, 10.1, 10.4], "r²SCAN+rVV10": [-0.65, 0.23, 10.1, 10.4, 10.7], "optB88-vdW": [-0.46, 0.25, 9.8, 10.2, 10.5], "RPBE": [-0.05, 0.57, 6.5, 7.4, 8.1], "bonds_at_the_saddle": "C–O 1.95 Å", "log10_prefactor": 12.4}, {"step": "HCOOH* → HCOOH(g)", "rev-vdW-DF2": [0.84, 0.84, 8.0, 9.4, 10.4], "r²SCAN+rVV10": [1.02, 1.02, 6.1, 7.8, 9.0], "optB88-vdW": [0.86, 0.86, 7.7, 9.2, 10.2], "RPBE": [0.19, 0.19, 13.0, 13.1, 13.1], "log10_prefactor": 16.8}], "(MeCp)*": [{"step": "(MeCp)* → cyclo[C(CH2)CHCHCHCH]* + H*", "rev-vdW-DF2": [-0.59, 0.21, 11.7, 11.9, 12.0], "r²SCAN+rVV10": [-0.67, 0.18, 12.0, 12.1, 12.3], "optB88-vdW": [-0.52, 0.29, 10.8, 11.1, 11.4], "RPBE": [-0.42, 0.35, 10.2, 10.7, 11.0], "bonds_at_the_saddle": "C–H 1.46 Å", "log10_prefactor": 13.7}]}, "the_precursor_alone": {"about": "One dose and purge of the precursor on the clean face at 400 °C, in rev-vdW-DF2's simulation.", "gases_given_off_less_taken_up_per_nm2": {"H2(g)": 5.3, "Ru(MeCp)2(g)": -1.5}, "left_on_each_nm2": {"CCHCHCHC*": 2.9, "CCHCHC*": 0.69, "CCHC*": 0.17}, "one_of_its_routes": "Ru(MeCp)2(g) → Ru(s) + 2 CCHCHCHC* + 1/2 CCHCHC* + 7/2 H2(g)", "steps": [{"step": "Ru(MeCp)2(g) → Ru(MeCp)2*", "values": "as above"}, {"step": "Ru(MeCp)2* → Ru(cyclo[C(CH2)CHCHCHCH])(MeCp)* + H*", "values": "as above"}, {"step": "Ru(cyclo[C(CH2)CHCHCHCH])(MeCp)* → Ru(MeCp)* + cyclo[C(CH2)CHCHCHCH]*", "values": "as above"}, {"step": "Ru(MeCp)* → Ru(cyclo[C(CH2)CHCHCHCH])* + H*", "values": "as above"}, {"step": "Ru(cyclo[C(CH2)CHCHCHCH])* → Ru* + cyclo[C(CH2)CHCHCHCH]*", "values": "as above"}, {"step": "cyclo[C(CH2)CHCHCHCH]* → cyclo[C(CH)CHCHCHCH]* + H*", "times": "2", "values": "as above"}, {"step": "cyclo[C(CH)CHCHCHCH]* → cyclo[C(C)CHCHCHCH]* + H*", "times": "2", "values": "as above"}, {"step": "cyclo[C(C)CHCHCHCH]* → cyclo[C(C)CCHCHCH]* + H*", "times": "2", "values": "as above"}, {"step": "cyclo[C(C)CCHCHCH]* → CCHCHCHCC*", "times": "2", "values": "as above"}, {"step": "CCHCHCHCC* → CCHCHCHC* + C*", "times": "2", "values": "as above"}, {"step": "C* + H* → CH*", "times": "1/2", "values": "as above"}, {"step": "CH* + C* → CHC*", "times": "1/2", "values": "as above"}, {"step": "CHC* + C* → CCHC*", "times": "1/2", "values": "as above"}, {"step": "CCHC* + H* → CHCHC*", "times": "1/2", "values": "as above"}, {"step": "CHCHC* + C* → CCHCHC*", "times": "1/2", "values": "as above"}, {"step": "2 H* → H2*, with no saddle by assumption", "times": "7/2", "values": "as above"}, {"step": "H2* → H2(g)", "times": "7/2", "values": "as above"}, {"step": "Ru* → Ru(s)", "values": "as above"}]}, "by_thermodynamics": {"about": "Each reactant's most favourable overall reaction by itself or with the film, whatever its rate, among the calculated solids and this network's gases, by rev-vdW-DF2's free energy at 300 °C.", "Ru(MeCp)2": {"reaction": "Ru(MeCp)2(g) → Ru(s) + 17/2 C(s) + 7/2 CH4(g)", "electronic energy, and free energy at 200, 300 and 400 °C with each gas at 1 bar, in eV": {"rev-vdW-DF2": [-4.5, -6.02, -6.3, -6.57], "r²SCAN+rVV10": [-4.58, -6.1, -6.38, -6.65], "optB88-vdW": [-4.69, -6.21, -6.49, -6.76], "RPBE": [-3.43, -4.95, -5.23, -5.5]}, "agreement": "The functionals agree on the sign at 300 °C, where they differ by up to 1.26 eV, or 21% of its mean size."}, "HCOOH": {"reaction": "HCOOH(g) → 3/4 CO2(g) + 1/4 CH4(g) + 1/2 H2O(g)", "electronic energy, and free energy at 200, 300 and 400 °C with each gas at 1 bar, in eV": {"rev-vdW-DF2": [-0.48, -0.78, -0.84, -0.9], "r²SCAN+rVV10": [-0.51, -0.81, -0.87, -0.93], "optB88-vdW": [-0.5, -0.8, -0.86, -0.92], "RPBE": [-0.62, -0.92, -0.98, -1.04]}, "agreement": "The functionals agree on the sign at 300 °C, where they differ by up to 0.14 eV, or 16% of its mean size."}}, "decomposition_in_the_gas": {"method": "Single points in Gaussian bases in our DFT code, on PBE0-D3(BJ) structures, for the single steps that a search with the learned potential OrbMol-v2 found likeliest. Saddles have transition-state theory's rates, and bonds that break without one a ceiling, from rejoining at every collision. The rates are for 10 Pa of the vapour in 100 Pa of N2, and are forward ones alone, so less is lost where the products rejoin. Surfaces, chains and routes of several steps aren't counted, and can be far faster. Against 5 measured rates of silanes' and aluminium alkyls' eliminations at high pressure, the rates were off by a mean factor of 18.1 in ωB97M-V, 19.8 in PBE0-D3(BJ) and 86.0 in r²SCAN-D4. As free-energy barriers, in ωB97M-V, 8 differences between them of over 0.2 eV (0.68 on average) were 29% off, and 100% had the right sign. So ωB97M-V missed our pass mark (tenfold, with differences under 50% off and 85% right in sign). No transition metal's rate was checked, nor the slowing at low pressure. These rates aren't in the simulation.", "Ru(MeCp)2": {"fastest_at_400_°C": "Ru(MeCp)2 → Ru(cyclo[C(CH2)CHCHCHCH])(MeCp) + H", "log10 of a ceiling on the calculated channels' forward rate per second at 200, 300 and 400 °C": {"ωB97M-V": [-26.0, -18.5, -13.2], "PBE0-D3(BJ)": [-24.1, -16.9, -11.9], "r²SCAN-D4": [-22.9, -16.0, -11.0], "ωB97M(2)": [-25.9, -18.4, -13.2], "CCSD(T)": [-25.8, -18.4, -13.1]}}, "HCOOH": {"fastest_at_400_°C": "HCOOH → H2O + CO", "log10 of the calculated channels' forward rate per second at 200, 300 and 400 °C": {"ωB97M-V": [-18.4, -13.1, -9.4], "PBE0-D3(BJ)": [-18.0, -12.8, -9.1], "r²SCAN-D4": [-16.7, -11.7, -8.2], "ωB97M(2)": [-18.3, -13.0, -9.3], "CCSD(T)": [-18.4, -13.1, -9.3]}}}}, "simulated_growth": {"about": "Simulated every 25 °C. Growth is the metal's atoms a nm² in the last cycle, and counts from 0.15. It's unlimited, as in chemical vapour deposition, if it's over 30 or if a dose of the precursor by itself still deposits over a quarter as much after 200 to 1,900 s of it, on the shared steps, which lack any traps or routes that this cycle's add. That deposit may then still be changing, by tenfold or more. What one reactant deposits otherwise is named at about that share, and etching is a net loss of the metal. Such rates assume an endless supply of gas. Self-limited growth needn't be saturated, since the cycle may clear the residues that stop a reactant by itself. A window is where growth is self-limited, the metal's share of the deposit is within 9 at.% of the film's, the precursor doesn't go on depositing with its residues, and no foreign solid is named. One is named only if it's favoured at the end of every dose (in unlimited growth, of the precursor's), among the elements and the incomplete set of compounds, nearly all binary, that were calculated. The face also has to hold over one atom a nm² of each of its foreign elements, even if only in whole ligands, so a solid may be favoured within a window too. Of several, the one that gains most for each of its atoms is named, though another may be more stable. All four functionals put every checked deposition from a halide, a carbonyl or RuO4 too far uphill, by about half of its enthalpy's mean size, so a lack of growth, or etching, may be false even where they agree.", "doubt": "The precursor's carbon has no sink in the model's main runs, so any that stays shuts the face, and limits the growth by assumption. A lack of deposition by the precursor alone, or a window's upper end, is therefore no sign that it's stable. In the other limit, if its carbon can also become graphite with no barrier, which may be too easy, the precursor alone first goes on depositing at 375 °C in rev-vdW-DF2. Only bare C atoms and chains become graphite, so any other fragments can jam the face, and delay that by over 100 K.", "rev-vdW-DF2": {"outcomes": {"50 to 350 °C": "no growth of Ru, with solid C favoured", "375 to 425 °C": "self-limited growth, with solid C favoured", "450 to 650 °C": "self-limited growth"}, "°C": [100, 150, 200, 250, 300, 350, 400], "Ru in a cycle": [0, 0, 0, 0, 0, 0.11, 0.85], "Ru from the precursor alone, with no sink for its carbon": [0, 0, 0, 0, 0, 0, 0], "Ru from the precursor alone, if its residues can form solids, and its carbon graphite, with no barrier": [0, 0, 0, 0, 0, 0, 1.8], "C left in broken ligands by its first dose": [16, 17, 18, 18, 18, 18, 18], "at_350_°C_where_the_cycles_give_no_growth": {"left_on_each_nm2": {"O*": 7.7, "CCHCHCHC*": 3.3, "C*": 0.36}, "most_limiting_step": "CO* → CO(g), in the dose and purge of HCOOH. Its barrier on the bare face is 2.03 eV. Made ten times faster both ways, it raises the growth a few cycles later from 0.11 to 0.23, the most of 38 tried that pile up no residue. Over the last 20 of 200 more cycles the mean growth is 0.23 with that haste, and 0.11 without."}}, "r²SCAN+rVV10": {"outcomes": {"50 °C": "no growth of Ru", "75 to 375 °C": "no growth of Ru, with solid C favoured", "400 to 475 °C": "self-limited growth, with solid C favoured", "500 to 650 °C": "self-limited growth"}, "°C": [100, 150, 200, 250, 300, 350, 400], "Ru in a cycle": [0, 0, 0, 0, 0, 0, 0.35], "Ru from the precursor alone, with no sink for its carbon": [0, 0, 0, 0, 0, 0, 0], "Ru from the precursor alone, if its residues can form solids, and its carbon graphite, with no barrier": [0, 0.013, 0, 0, 0, 0, 0], "C left in broken ligands by its first dose": [18, 18, 17, 18, 18, 18, 18], "at_375_°C_where_the_cycles_give_no_growth": {"left_on_each_nm2": {"O*": 10, "CCHCHCHC*": 3.2, "C*": 0.47}, "most_limiting_step": "C* + O* → CO*, in the dose and purge of HCOOH. Its barrier on the bare face is 2.51 eV. Made ten times faster both ways, it raises the growth a few cycles later from 0.15 to 0.28, the most of 37 tried that pile up no residue. Over the last 20 of 200 more cycles the mean growth is 0.28 with that haste, and 0.15 without."}}, "optB88-vdW": {"outcomes": {"50 to 350 °C": "no growth of Ru, with solid C favoured", "375 to 400 °C": "self-limited growth, with solid C favoured", "425 to 650 °C": "self-limited growth"}, "°C": [100, 150, 200, 250, 300, 350, 400], "Ru in a cycle": [0, 0, 0, 0, 0, 0.13, 1.3], "Ru from the precursor alone, with no sink for its carbon": [0, 0, 0, 0, 0, 0, 0], "Ru from the precursor alone, if its residues can form solids, and its carbon graphite, with no barrier": [0, 0, 0, 0, 0, 0, 2.2], "C left in broken ligands by its first dose": [16, 16, 17, 18, 18, 18, 17], "at_350_°C_where_the_cycles_give_no_growth": {"left_on_each_nm2": {"O*": 7.5, "CCHCHCHC*": 3.1, "C*": 0.47, "CCHCHC*": 0.08}, "most_limiting_step": "CO* → CO(g), in the dose and purge of HCOOH. Its barrier on the bare face is 1.99 eV. Made ten times faster both ways, it raises the growth a few cycles later from 0.13 to 0.38, the most of 35 tried that pile up no residue. Over the last 20 of 200 more cycles the mean growth is 0.38 with that haste, and 0.13 without."}}, "RPBE": {"outcomes": {"50 to 650 °C": "no growth of Ru"}, "°C": [100, 150, 200, 250, 300, 350, 400], "Ru in a cycle": [0, 0, 0, 0, 0, 0, 0], "Ru from the precursor alone, with no sink for its carbon": [0, 0, 0, 0, 0, 0, 0], "Ru from the precursor alone, if its residues can form solids, and its carbon graphite, with no barrier": [0, 0, 0, 0, 0, 0, 0], "C left in broken ligands by its first dose": [0, 0, 0, 0, 0, 0, 0], "at_400_°C_where_the_cycles_give_no_growth": {"left_on_each_nm2": {"O*": 6.8}, "most_limiting_step": "Ru(MeCp)2* → Ru(cyclo[C(CH2)CHCHCHCH])(MeCp)* + H*, in the dose and purge of Ru(MeCp)2. Its barrier on the bare face is 0.70 eV. Made ten times faster both ways, it raises the growth a few cycles later from 1.3e-07 to 1.3e-06, the most of 43 tried that pile up no residue. Over the last 20 of 200 more cycles the mean growth is 1.3e-06 with that haste, and 1.3e-07 without."}}, "rev-vdW-DF2, if every adsorbate crowds every other": {"50 to 425 °C": "no growth of Ru, with solid C favoured", "450 °C": "self-limited growth, with solid C favoured", "475 to 650 °C": "no growth of Ru"}}, "one_simulated_cycle": {"about": "Cycle 6 of rev-vdW-DF2's simulation at 400 °C, on each nm². Only the largest amounts are given.", "doses": [{"dose": "Ru(MeCp)2", "gases_given_off_less_taken_up": {"H2(g)": 2.3, "Ru(MeCp)2(g)": -0.85, "CO(g)": 0.012}, "left_after_its_purge": {"O*": 3.8, "CCHCHCHC*": 2.2, "CCHCHC*": 1.5, "CCHC*": 0.27}}, {"dose": "HCOOH", "gases_given_off_less_taken_up": {"HCOOH(g)": -3400000, "H2(g)": 3300000, "CO2(g)": 3300000, "CO(g)": 150000, "H2O(g)": 150000}, "left_after_its_purge": {"O*": 3.8, "C*": 2.9, "CCHCHCHC*": 0.53, "CCHCHC*": 0.31, "CCHC*": 0.18, "C2*": 0.078}}]}, "simulated_window_up_to_400_°C": {"rev-vdW-DF2": "none", "r²SCAN+rVV10": "none", "optB88-vdW": "none", "RPBE": "none", "agreement": "No functional has one.", "rev-vdW-DF2, if every adsorbate crowds every other": "none", "self-limited growth, without the window's other conditions": {"rev-vdW-DF2": "375 to 400 °C", "r²SCAN+rVV10": "400 °C", "optB88-vdW": "375 to 400 °C", "RPBE": "none"}}}